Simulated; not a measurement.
{"material": "amorphous As₂₈Sb₈Te₄₀Se₂₄", "nominal_atomic_percent": {"As": 28.0, "Sb": 8.0, "Se": 24.0, "Te": 40.0}, "how_its_cells_were_made": "A learned potential (a NEP) cooled 6 melts of about 100 atoms (starting temperature 1200 K) at 0.7 K/ps, under 0.3 GPa, and another, PET-MAD, annealed them. VASP, in r²SCAN+rVV10 without spin, then relaxed each glass's atoms and volume at 0 K. The melts were cooled under a load, which was chosen to bring six trial glasses near their measured densities. So fast a quench leaves more disorder than a real glass has, and the composition may really crystallise or unmix.", "cell": "Number 5 of 6. One cell's values scatter about the glass's.", "atoms_in_the_cell": {"As": 28, "Sb": 8, "Se": 24, "Te": 40}, "structure": {"method": "A learned potential's quench, last relaxed in r²SCAN+rVV10 by our DFT code.", "cubic_cell_side_angstrom": 14.824, "positions_angstrom": {"As": [[12.41, 9.77, 9.16], [1.31, 9.11, 6.56], [4.45, 10.25, 12.71], [5.64, 1.74, 3.14], [1.54, 6.86, 7.64], [4.77, 10.44, 7.56], [9.27, 0.97, 9.23], [11.28, 8.6, 12.76], [7.44, 12.75, 4.25], [13.38, 6.17, 11.57], [11.04, 3.0, 1.77], [0.32, 3.8, 14.09], [3.43, 6.43, 0.18], [3.69, 7.91, 9.9], [13.0, 3.02, 12.99], [5.75, 3.85, 1.75], [7.04, 6.73, 9.63], [13.51, 4.39, 4.27], [12.92, 4.65, 1.86], [9.18, 11.9, 5.85], [9.45, 6.21, 2.63], [1.11, 2.92, 6.43], [4.17, 14.5, 0.39], [9.47, 8.53, 10.97], [7.19, 13.29, 13.49], [6.58, 8.42, 1.95], [0.64, 5.97, 12.93], [1.42, 14.8, 9.09]], "Sb": [[12.18, 13.55, 8.53], [10.86, 12.44, 12.39], [12.07, 12.53, 1.24], [9.73, 5.16, 7.44], [14.73, 13.67, 4.73], [1.35, 12.51, 12.85], [4.71, 2.65, 7.73], [1.31, 9.46, 0.02]], "Se": [[13.0, 13.33, 13.77], [14.48, 7.45, 14.61], [10.95, 7.88, 9.17], [10.67, 11.41, 9.0], [11.21, 0.14, 10.59], [7.16, 0.65, 1.64], [10.36, 10.39, 14.07], [3.59, 0.63, 2.52], [4.46, 8.02, 7.56], [11.83, 1.78, 14.68], [5.48, 9.29, 10.73], [12.82, 12.18, 5.8], [11.84, 6.73, 2.29], [7.19, 4.97, 7.95], [8.89, 8.13, 1.24], [3.02, 8.25, 1.7], [6.75, 2.74, 10.75], [11.82, 5.09, 13.03], [8.71, 6.25, 11.32], [0.37, 2.63, 4.15], [11.02, 12.71, 4.26], [2.49, 8.86, 12.57], [9.44, 13.96, 14.03], [12.96, 9.87, 11.55]], "Te": [[3.02, 1.12, 6.06], [4.54, 11.0, 5.03], [8.05, 7.86, 5.85], [4.69, 1.22, 10.2], [13.37, 14.68, 2.5], [4.21, 11.9, 1.07], [7.37, 2.01, 13.08], [7.8, 11.61, 11.56], [10.52, 3.31, 9.39], [6.0, 6.87, 14.74], [13.89, 4.15, 9.87], [11.99, 2.51, 5.31], [14.28, 1.25, 7.83], [5.71, 13.74, 6.03], [2.07, 12.79, 7.46], [8.95, 14.72, 3.38], [13.67, 8.4, 5.64], [10.21, 0.02, 6.99], [9.16, 4.46, 0.7], [1.85, 4.2, 10.18], [4.85, 5.63, 10.61], [9.53, 3.68, 5.05], [1.8, 2.42, 12.36], [6.3, 6.68, 3.96], [6.98, 12.93, 9.19], [6.92, 11.48, 0.6], [7.41, 10.49, 7.84], [1.59, 14.68, 14.69], [7.02, 1.5, 6.7], [13.75, 6.26, 7.63], [2.24, 5.8, 5.34], [0.75, 7.51, 3.7], [1.19, 10.5, 8.8], [3.77, 12.56, 11.5], [9.66, 9.66, 4.52], [14.62, 13.81, 10.9], [13.65, 10.34, 2.29], [4.99, 2.95, 14.25], [1.09, 11.42, 3.45], [3.21, 4.44, 1.96]]}}, "density": {"method": "The volume that VASP's r²SCAN+rVV10 gave after the learned potential's quench.", "known_error": "It was about 4% under the measured density in 32 chalcogenide glasses and films.", "g_per_cm3": 5.13}, "thermal_conductivity": {"method": "Calculated by the harmonic theory of Allen and Feldman, in r²SCAN+rVV10 without spin, by our plane-wave PAW DFT code. That relaxed the cell's atoms again at its volume, to 0.003 eV/Å, and found its force constants by perturbation theory, at 300 eV and Γ. They were interpolated to 4×4×4 wavevectors, with the long-ranged forces of the Born charges. A mode's diffusivity sums its couplings to the others by the heat flux, and we gave that sum's delta function a Gaussian's standard deviation of 0.31 meV, which is four spacings of the lower half of the modes. The modes have Bose–Einstein statistics, and the structure is frozen at every temperature. Anharmonicity, the long free paths of sound waves, any electrons' heat and a film's interfaces are left out.", "known_error": "It usually reads low, and it failed its check on changes. For about 35 chalcogenide glasses and films at room temperature, it gave a median of about 0.75 of the measured value, and 0.6 to 1.15 for eight in ten. Most bulk selenides read about 0.7, as did Ge₂Sb₂Te₅, the best-measured film, while one laboratory's films and two Te-rich glasses mostly read high. It followed the changes among bulk Ge–Ga–Se glasses, but among like tellurides it did worse than assuming none. Other temperatures are unchecked, and many such glasses soften or crystallise below 600 K.", "cautions": ["Some of these results are doubtful; see the notes after them."], "at_300_k_w_per_m_k": 0.132, "along_x_y_and_z_at_300_k_w_per_m_k": [0.133, 0.137, 0.127], "by_temperature_w_per_m_k": {"100 K": 0.124, "150 K": 0.129, "200 K": 0.131, "250 K": 0.132, "300 K": 0.132, "400 K": 0.133, "500 K": 0.133, "600 K": 0.133}, "notes_on_the_results": {"cautions": ["In this cell, some interpolated modes away from Γ are imaginary, and are left out."]}}, "dielectric_response": {"method": "Perturbation theory in r²SCAN+rVV10 by our DFT code, on one shifted k-point, with the ions' part from the harmonic modes at Γ. One soft mode can dominate that part in a cell.", "known_error": "These weren't checked against measurements, and defect levels in a quenched cell's gap can inflate them. In 99 chalcogenide cells the electronic constant was a median 6% above that of a method in VASP, and the static one 9%. In this cell, the program warned that the k-points may be too few for this response.", "electronic_dielectric_constant": 12.5, "static_dielectric_constant": 20.7, "mean_born_charges_e": {"As": 1.31, "Sb": 2.98, "Se": -1.56, "Te": -0.58}}, "run_times": ["r²SCAN+rVV10 relaxation, perturbation theory with a field and Allen–Feldman sums in our DFT code (100 atoms): 2,858 s on 16 vCPUs (AMD EPYC)."]}